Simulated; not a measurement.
{"formula": "MnUI6", "space_group": "P-31m", "property": "a calculation that gave no result", "of": {"calculation": "a fit to the energies of spin orders", "settings": {"transition": "Néel"}}, "method": {"name": "a fit to the energies of spin orders, for the crystal as relaxed in r²SCAN+U+rVV10 (U = 1.7 eV on Mn)", "program": "The DFT code for the ground state"}, "notes": ["The remaining notes are on the crystal's structure and ground state.", "A partly filled 5f shell has several states in r²SCAN, and a calculation can end in one that is up to 0.1 eV per atom above the lowest, with another gap and another ranking of the magnetic orders. An order of the 5f electrons can distort a crystal far more here than it really does: in our tests it strained a cubic one by 3.5%.", "The ground state's moments on uranium are the spins alone, without the orbital moments that spin–orbit coupling brings. The real moments on uranium, and their order, may be quite different, or they may vanish.", "r²SCAN puts the filled 5f levels of uranium too high and the empty ones too low, so the real gap may be much wider than r²SCAN's, as it was by 1.5 to 2 eV in our tests of three dioxides.", "With spin–orbit coupling a gap in r²SCAN+U+rVV10 is usually too narrow, so it needn't be nearer the real one than the gap without.", "r²SCAN+U+rVV10 can choose the wrong magnetic order, or give one to a crystal that really has none."], "caution": "The crystal's structure or ground state is in some doubt; see the notes after the results.", "structure": {"cell": {"a": 7.269, "c": 7.154}, "sites": [["Mn", "1a", 0, 0, 0], ["U", "1b", 0, 0, 0.5], ["I", "6k", 0.3254, 0, 0.24]], "relaxed_in": "r²SCAN+U+rVV10 (U = 1.7 eV on Mn)", "starting_structure": "a calculated one from the Alexandria database"}, "ground_state": {"method": "r²SCAN+U+rVV10", "program": "dft", "energy_above_hull_meV_per_atom": 3, "magnetic_order": "antiferromagnetic", "kind_of_order_is_decided_in_this_method": false}, "notes_on_the_results": {"notes": ["The script that sets up and analyses its runs stopped with an error, which tells nothing about the crystal or the program.", "The remaining notes are on the crystal's structure and ground state.", "The crystal's relaxation began in space group C2/m with 8 atoms in the primitive cell, and ended within 0.03 Å of the higher symmetry of space group P-31m.", "The magnetic order is undecided, since the lowest states are too close to rank with confidence.", "The gap depends on the order: in r²SCAN+U+rVV10 and on the same k-points, another state, with a net moment of 3.0 μB per formula unit, has a gap that is 0.06 eV narrower.", "The ground state's band edges weren't searched for again with spin–orbit coupling, so its gap with that may be too wide."]}, "run_times": {"this_calculation": ["r²SCAN+U+rVV10 single point, 10 runs (spin-polarised): from 2.7 min (16 atoms, 32 k-points) to 15 min (32 atoms, 16 k-points) on 16 vCPUs, summing to 77 min.", "r²SCAN+U+rVV10 single point, 2 runs (8 atoms, 60 k-points, spin-polarised): 3.8 to 6.5 min each on 4 vCPUs (Intel Xeon).", "r²SCAN+U+rVV10 single point (32 atoms, 16 k-points, spin-polarised): 24 min on 32 vCPUs (Intel Xeon).", "r²SCAN+U+rVV10 single point, with its SCF unconverged (32 atoms, 16 k-points, spin-polarised): 16 min on 16 vCPUs (Intel Xeon).", "UppASD, classical Heisenberg Monte Carlo temperature scan with the model's ground state, unfinished (4 spins and 2 couplings per cell, supercells of some thousands of spins): 18 s on 16 vCPUs (AMD EPYC).", "Together these used 38 vCPU-hours."]}}